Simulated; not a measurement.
{"formula": "Ca2Cu6Ge5", "space_group": "I4/mmm", "property": "relaxed structure and formation energy", "method": {"name": "r²SCAN", "program": "dft", "known_error": "On alloys and other crystals with few anions or none in our tests, it missed measured formation enthalpies by 0.05 eV per atom and volumes by 1.5% on average. Its competing phases and elements may have used any of our builds. Put on one zero, their energies agreed within 0.13 meV per atom in nine of ten, but about one magnetic run in fifty ended in another state."}, "notes": ["A learned potential took the relaxation's first steps, and DFT finished it. No distortion of lower symmetry was looked for, except any that an order of spins or orbitals brings, so the crystal may be unstable against one.", "The hull is built from a list of measured and predicted phases of these elements, in the same method. Most of those were relaxed by a learned potential and then loosely by DFT, which in a few left the potential's cell as it was.", "In our tests the cohesive energies of 22 transition metals missed by 0.4 eV per atom on average, and a compound carries its elements' errors in proportion.", "The states at the Fermi level are averaged over about 0.1 eV.", "A label such as Cu1 counts that element's sites, in the structure's order.", "The formation energy is relative to fcc Ca, fcc Cu and diamond Ge.", "Our list of phases has no other structure of this formula, so none was compared."], "values": {"formation_energy_eV_per_atom": -0.287, "energy_above_hull_meV_per_atom": 32, "cohesive_energy_eV_per_atom": 3.9, "band_gap_eV": 0.0, "states_at_fermi_level_per_eV_per_atom": 0.32, "unenhanced_sommerfeld_coefficient_mJ_per_K2_per_mol_of_atoms": 0.77, "density_g_per_cm3": 6.33, "volume_Å3_per_atom": 16.65, "magnetic_order": "none", "dimensions_of_bonding": 3, "is_polar": false, "nearest_neighbours_Å": {"Cu–Ge": 2.42, "Ca–Ge": 3.15}, "neighbours": {"Ca": "8 Ge (4 at 3.15 and 4 at 3.17 Å) and 8 Cu (4 at 3.25 and 4 at 3.26 Å)", "Cu1": "4 Ge at 2.44 Å, 4 Cu at 2.91 Å and 4 Ca at 3.25 Å", "Cu2": "4 Ge (2 at 2.42 and 2 at 2.45 Å), 5 Cu (1 at 2.67 and 4 at 2.91 Å) and 2 Ca at 3.26 Å", "Ge1": "8 Cu at 2.45 Å [cube]", "Ge2": "4 Cu at 2.44 Å, 1 Ge at 2.47 Å and 4 Ca at 3.15 Å", "Ge3": "4 Cu at 2.42 Å, 1 Ge at 2.47 Å and 4 Ca at 3.17 Å"}, "lowest_mixture_of_other_formulas": [{"formula": "CaCu2Ge2", "space_group": "I4/mmm", "share_of_atoms": 0.659, "formation_energy_eV_per_atom": -0.414, "structure_is_from": "the Materials Project"}, {"formula": "CaCu9Ge4", "space_group": "I4/mcm", "share_of_atoms": 0.308, "formation_energy_eV_per_atom": -0.151, "structure_is_by_analogy": true}, {"formula": "Ge", "share_of_atoms": 0.033}], "energy_above_that_mixture_meV_per_atom": 32}, "structure": {"cell": {"a": 4.116, "c": 25.559}, "sites": [["Ca", "4e", 0, 0, 0.1514], ["Cu", "4d", 0, 0.5, 0.25], ["Cu", "8g", 0, 0.5, 0.0523], ["Ge", "2a", 0, 0, 0], ["Ge", "4e", 0, 0, 0.3011], ["Ge", "4e", 0, 0, 0.3976]], "relaxed_in": "r²SCAN", "before_relaxation": {"source": "a calculated one from the Open Quantum Materials Database", "space_group": "I4/mmm", "cell": {"a": 4.145, "c": 25.747}, "sites": [["Ca", "4e", 0, 0, 0.1512], ["Cu", "4d", 0, 0.5, 0.25], ["Cu", "8g", 0, 0.5, 0.0528], ["Ge", "2a", 0, 0, 0], ["Ge", "4e", 0, 0, 0.301], ["Ge", "4e", 0, 0, 0.3971]]}}, "notes_on_the_results": {"notes": ["The relaxed crystal is itself among the listed phases, one from OQMD.", "No lower state came from starting with parallel spins."]}, "run_times": {"relaxation_and_ground_state": ["The learned potential PET-MAD, first guess at the structure, which DFT may not use (13 atoms): 11 s on 4 vCPUs (AMD EPYC).", "r²SCAN single point, 5 runs (13 atoms): from 26 s (144 k-points, light settings) to 57 s (400 k-points) on 4 vCPUs (Intel Xeon), summing to 3.1 min.", "r²SCAN relaxation, 2 runs (13 atoms): 6 s (243 k-points, 5 steps) and 15 s (400 k-points, 4 steps) on 16 vCPUs.", "r²SCAN single point with band energies (13 atoms, 200 k-points, bands at 106 k-points): 18 s on 16 vCPUs (Intel Xeon).", "Together these used 24 vCPU-minutes."]}}